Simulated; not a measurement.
{"formula": "CsCuNpS3", "space_group": "Cmcm", "property": "effective masses", "method": {"name": "r²SCAN+rVV10 without spin–orbit coupling or phonons, as the bare bands' conductivity masses, averaged over each edge's carriers at 300 K", "program": "The DFT code and BoltzTraP2 26.3.1", "known_error": "We have no test on magnets or on bands as narrow as its electrons', whose masses depend strongly on the functional, and whose real carriers often hop as small polarons."}, "notes": ["A carrier's mass is the harmonic mean over directions.", "The distance to the next band is the least at one k-point, among the states within 0.1 eV of the edge.", "A density-of-states mass is that of one band with both spins which would hold as many carriers.", "The moments are held in their order, which a real crystal may have lost at 300 K. Another order, even of nearly the same energy, can halve or double a heavy mass.", "In reality an actinide's 5f bands are much changed by spin–orbit coupling and by correlation, which are left out, so the figures for any edge that is made of them are only a rough guide.", "Coordinates of k are in the reciprocal axes of the conventional cell.", "The remaining notes are on the crystal's structure and ground state.", "A partly filled 5f shell has several states in r²SCAN, and a calculation can end in one that is up to 0.1 eV per atom above the lowest, with another gap and another ranking of the magnetic orders.", "The ground state's moments on neptunium are the spins alone, without the orbital moments that spin–orbit coupling brings. The real moments on neptunium, and their order, may be quite different, or they may vanish.", "r²SCAN puts the filled 5f levels of neptunium too high and the empty ones too low, so the real gap may be much wider than r²SCAN's.", "r²SCAN+rVV10 can choose the wrong magnetic order, or give one to a crystal that really has none."], "caution": "Some of these results are doubtful; see the notes after them.", "structure": {"cell": {"a": 3.984, "b": 15.132, "c": 10.293}, "sites": [["Cs", "4c", 0, 0.2602, 0.25], ["Cu", "4c", 0, 0.5354, 0.25], ["Np", "4a", 0, 0, 0], ["S", "4c", 0, 0.9489, 0.25], ["S", "8f", 0, 0.3856, 0.5598]], "relaxed_in": "r²SCAN+rVV10", "starting_structure": "a measured one from the Crystallography Open Database"}, "values": {"electron_mass_mₑ": 3.5, "electron_masses_by_direction_mₑ": {"along c": 2.5, "along a": 2.5, "along b": 15}, "electron_density_of_states_mass_mₑ": 2.8, "effective_density_of_conduction_states_at_300_K_per_cm3": 1.2e+20, "conduction_bottom_at": "zone-boundary point k = (0, 1, 0)", "distance_to_the_next_conduction_band_of_its_spin_eV": 0.0, "distance_to_the_conduction_bottom_of_the_other_spin_eV": 0.65, "hole_mass_mₑ": 2.7, "hole_masses_by_direction_mₑ": {"along a": 1.7, "along c": 2.2, "along b": 12}, "hole_density_of_states_mass_mₑ": 3.8, "effective_density_of_valence_states_at_300_K_per_cm3": 1.8e+20, "valence_top_at": "zone-boundary point k = (0, 1, 0)", "distance_to_the_next_valence_band_of_its_spin_eV": 0.05, "distance_to_the_valence_top_of_the_other_spin_eV": 0.25}, "ground_state": {"method": "r²SCAN+rVV10", "program": "dft", "energy_above_hull_meV_per_atom": 0, "magnetic_order": "ferromagnetic", "kind_of_order_is_decided_in_this_method": false}, "notes_on_the_results": {"notes": ["HSE06 puts the conduction bottom near k = (0.35, 0, 0), so the electrons' masses may differ from these.", "HSE06 puts the valence top at zone-boundary point k = (0.5, 0.5, 0), so the holes' masses may differ from these.", "The gap of these bands, 0.89 eV, is well under HSE06's, 2.04, so their edges may be other states than the real ones, or have other shapes.", "The remaining notes are on the crystal's structure and ground state.", "The magnetic order is undecided, since the states that were compared may fill their orbitals differently."]}, "run_times": {"this_property": ["r²SCAN+rVV10 single point with band energies, 6 runs (12 atoms, 120 k-points, spin-polarised): from 2.5 min (bands at 254 k-points) to 3.4 min (bands at 261 k-points) on 16 vCPUs (AMD EPYC), summing to 17 min.", "BoltzTraP2, band interpolation and Boltzmann transport (12 atoms, 16 bands, 683 irreducible k-points): 21 s on 4 vCPUs (AMD EPYC).", "Together these used 4.6 vCPU-hours."]}}